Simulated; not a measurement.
{"material": "amorphous SiO₂/largely crystalline HfO₂ with an oxide layer of 75% Nb and 25% Sc", "family": "dipole layers between amorphous silica and largely crystalline hafnia", "design": {"dopant": "Sc", "codopant": "Nb", "share": 75}, "added_cations_1e14_per_cm2": {"Nb": 5.44, "Sc": 1.81}, "method": "Learned potentials made this structure. NEP89 quenched the two films, and PET-MAD relaxed them, and then, with every mass set to 25 u, melted the middle of the stack at 5000 K, held it at 3200 K for 4.5 ps, cooled it to 1400 K in 9 ps and then to 100 K, and relaxed it. r²SCAN at 500 eV (PAW, Γ point, dipole correction) then relaxed it for up to 12 steps, towards 0.12 eV/Å. Atoms tagged 0 stayed where the potentials put them, and those tagged 2 moved as one body. The undoped stacks' and crystalline oxides' values were calculated beforehand in the DFT code, with the same PAW files. A threshold shift is the vacuum step of a blank, which is the same stack with a layer of HfO₂, less this stack's.", "check_against_measurements": "This method missed its check: for six elements, differences between mean shifts were 0.32 V off, where 0.25 was allowed and predicting no change gives 0.44. That supports a large change's direction, and not its size. The other quantities are unchecked. No measured shift was compared for Nb. Measured with Sc alone, in other stacks: −0.05 V for a whole film of its oxide, with fixed charge taken out (Adachi et al., ECS Transactions 11(4), 157, 2007).", "limits": "There is no silicon channel, gate metal or fixed charge, and the layer was put at the interface by hand. The potentials have no explicit long-range electrostatics. PET-MAD's energies favour large dipoles more than r²SCAN's do, so it probably exaggerates differences between layers. The slab's free faces can set its gap. The melt's height is fixed by an assumed volume for each oxide, which the added thickness mostly repeats.", "note": "This is one small glass. Its step scatters from glass to glass by 0.6 to 1.2 V, depending on the layer, so only the mean of many is a prediction. A state's shares are as the DFT code divides it among the atoms, and another division would give other shares.", "zero_of_the_shifts": "The blank only adds HfO₂ to HfO₂, which should shift nothing, yet its vacuum step lies 0.26 ± 0.05 V from that of the stack with no layer, for an unknown cause. So the zero of these shifts is unsure by about that much, and those from the blank were mostly more negative than the measured ones. This layer's mean shift is negative from the blank and positive from the stack with no layer, so the calculation doesn't show which way it moves a threshold.", "threshold_shift_of_all_cells_V": {"mean": -0.205, "standard_error": 0.066, "cells": 126, "mean_from_the_stack_with_no_layer": 0.056}, "r2SCAN": {"vacuum_step_hafnia_less_silica_eV": -1.492, "slab_gap_eV": 3.287, "highest_filled_state_shares": {"O": 0.94, "Si": 0.02, "Hf": 0.0, "Nb": 0.01, "Sc": 0.04}, "lowest_empty_state_shares": {"O": 0.32, "Si": 0.01, "Hf": 0.02, "Nb": 0.64, "Sc": 0.0}, "threshold_shift_V": -0.298, "largest_force_left_eV_per_angstrom": 0.103, "dopants": {"Nb": {"effective_coordination_number": 4.53, "oxygen_bond_angstrom": 1.91, "share_of_its_oxygens_on_Si": 0.25, "share_of_its_oxygens_on_Hf": 0.38}, "Sc": {"effective_coordination_number": 5.29, "oxygen_bond_angstrom": 2.105, "share_of_its_oxygens_on_Si": 0.4, "share_of_its_oxygens_on_Hf": 0.2}}, "Si_O_Si_bridges": 43, "oxygens_on_one_Si": 10, "O_O_bonds": 0}, "structure_from_the_learned_potentials": {"cell_angstrom": [10.5, 10.5, 29.0], "elements": "O O Si O Si O Si O O O O Si O Si O O Si O O O O O O Si O O O O Si O O O Si Si Si O O Si O O Si O Si O O Si Si O O Si O Si Si O Si Si O O O O O O O O O O O Si O O Si Si Hf O O Hf O Hf Hf O O O O O O Hf O Hf O O O O O Hf Hf O Hf Hf O O Hf Hf O O Hf Hf Hf O O Hf O Hf O O O O O O Hf Hf O O O Hf O Hf O O O O O O O O O O O O Hf O O O Hf Hf O O Nb O O Nb O O Nb O O Nb O O O O Nb Sc O Sc O O O O Nb O", "tags": "11100011000100101010111111001111011110100100110001010000101110011011010122222211221222221121222212211121121121211122221212121121112111112112112111111111111111111111111111", "positions_angstrom": [[7.028, 2.81, 10.391], [3.256, 5.566, 9.791], [0.168, 5.397, 11.93], [10.055, 2.446, 8.835], [4.059, 4.326, 5.885], [10.076, 6.903, 7.677], [2.426, 6.708, 10.582], [9.858, 0.066, 14.013], [9.13, 8.247, 5.798], [6.52, 6.773, 7.64], [8.006, 0.011, 5.73], [4.237, 8.916, 9.989], [5.602, 4.932, 5.819], [1.937, 6.441, 5.577], [1.282, 7.35, 9.613], [5.473, 0.71, 6.468], [6.256, 5.559, 11.823], [7.048, 4.171, 7.872], [4.84, 5.719, 12.643], [9.766, 10.467, 7.583], [9.397, 0.309, 10.036], [5.647, 8.199, 9.818], [3.588, 9.152, 8.495], [3.024, 0.15, 8.958], [4.757, 3.404, 9.253], [9.555, 6.513, 11.594], [3.003, 5.303, 5.039], [2.064, 6.485, 7.202], [9.96, 9.259, 13.028], [7.02, 4.318, 12.525], [2.038, 3.323, 9.306], [7.899, 8.307, 15.865], [3.913, 1.186, 6.312], [8.335, 7.537, 11.303], [6.318, 3.872, 9.37], [6.478, 2.565, 15.341], [1.652, 6.088, 11.861], [9.46, 9.825, 6.093], [6.228, 5.284, 10.216], [7.665, 1.368, 7.925], [1.809, 9.397, 5.834], [8.086, 7.751, 9.698], [6.841, 5.403, 6.816], [6.835, 9.361, 7.844], [8.663, 8.893, 12.139], [0.589, 3.004, 9.984], [6.793, 7.977, 8.699], [0.389, 10.054, 5.309], [3.007, 0.001, 5.602], [6.717, 3.848, 16.261], [3.948, 2.685, 5.593], [3.365, 4.189, 8.932], [1.074, 7.456, 8.038], [0.328, 6.162, 5.272], [9.141, 1.09, 8.599], [9.542, 6.713, 6.15], [9.176, 5.989, 15.228], [3.537, 4.511, 7.366], [4.034, 0.038, 10.313], [5.447, 2.186, 12.6], [0.038, 4.326, 10.719], [3.166, 1.264, 7.757], [1.465, 8.93, 7.397], [0.711, 1.86, 11.148], [3.395, 7.944, 10.983], [2.218, 7.992, 5.072], [0.573, 9.757, 11.912], [6.883, 2.72, 12.065], [8.254, 5.712, 6.037], [1.513, 0.092, 9.523], [6.946, 0.243, 6.974], [0.404, 0.323, 10.688], [9.89, 8.872, 23.524], [2.887, 2.375, 21.955], [8.136, 4.779, 23.95], [8.139, 0.964, 22.435], [9.885, 2.377, 21.952], [4.638, 0.964, 22.438], [4.664, 5.251, 18.662], [8.149, 1.277, 20.317], [2.887, 7.622, 21.938], [1.138, 10.016, 23.956], [2.87, 9.156, 17.9], [8.142, 10.021, 23.956], [9.889, 5.095, 22.136], [6.389, 8.873, 23.528], [6.387, 10.349, 22.146], [1.14, 6.21, 22.418], [10.139, 2.334, 15.022], [8.023, 3.799, 19.948], [4.635, 10.02, 23.961], [9.901, 9.355, 18.14], [9.894, 7.623, 21.936], [2.889, 3.628, 23.536], [6.388, 3.631, 23.532], [8.136, 2.335, 23.907], [2.961, 2.621, 19.861], [9.887, 3.629, 23.534], [9.89, 10.349, 22.14], [1.017, 7.532, 16.57], [4.65, 0.084, 18.507], [8.141, 5.254, 18.527], [4.64, 2.333, 23.912], [4.748, 3.804, 20.066], [6.397, 7.925, 19.764], [1.138, 0.964, 22.434], [9.904, 2.748, 19.885], [1.098, 6.49, 19.995], [1.138, 7.574, 23.894], [9.85, 7.911, 19.67], [1.139, 4.773, 23.952], [1.341, 5.104, 18.424], [2.901, 1.172, 18.49], [4.595, 9.006, 19.888], [6.388, 5.096, 22.13], [8.141, 7.58, 23.889], [6.384, 2.375, 21.951], [2.89, 5.093, 22.138], [2.87, 7.877, 19.732], [8.139, 6.213, 22.416], [2.144, 9.415, 14.986], [4.64, 4.777, 23.952], [8.217, 6.483, 20.233], [2.888, 8.871, 23.526], [1.109, 1.277, 20.313], [8.182, 0.091, 18.482], [1.134, 2.33, 23.909], [4.579, 6.486, 20.283], [6.378, 9.256, 18.081], [6.367, 6.434, 18.388], [6.39, 7.626, 21.937], [3.902, 3.645, 14.588], [9.964, 4.325, 18.527], [6.368, 0.01, 14.344], [6.262, 3.928, 17.875], [9.867, 1.393, 18.428], [4.642, 7.58, 23.889], [4.872, 0.341, 16.465], [6.406, 2.57, 19.901], [2.888, 10.348, 22.142], [0.921, 4.619, 16.331], [4.65, 1.251, 20.326], [4.639, 6.212, 22.417], [1.058, 0.11, 18.605], [3.038, 4.0, 18.234], [9.378, 6.812, 17.931], [4.412, 5.329, 14.466], [0.049, 4.69, 13.4], [2.653, 1.422, 14.228], [9.595, 7.59, 15.926], [8.32, 4.09, 16.452], [8.065, 1.943, 12.801], [10.091, 4.232, 15.21], [3.082, 6.418, 15.144], [6.376, 1.244, 18.471], [2.776, 8.165, 16.143], [3.072, 6.532, 18.165], [10.277, 8.131, 14.144], [4.802, 8.248, 15.872], [7.876, 0.295, 16.477], [1.112, 0.778, 14.866], [8.132, 1.217, 14.626], [1.176, 9.022, 19.94], [4.803, 1.691, 14.35], [1.274, 3.768, 20.013], [7.019, 6.952, 12.036], [1.154, 0.69, 16.624], [8.121, 9.029, 19.94], [6.227, 9.556, 15.948], [5.903, 5.164, 15.659]]}, "structure_after_r2SCAN": {"cell_angstrom": [10.5, 10.5, 29.0], "elements": "O O Si O Si O Si O O O O Si O Si O O Si O O O O O O Si O O O O Si O O O Si Si Si O O Si O O Si O Si O O Si Si O O Si O Si Si O Si Si O O O O O O O O O O O Si O O Si Si Hf O O Hf O Hf Hf O O O O O O Hf O Hf O O O O O Hf Hf O Hf Hf O O Hf Hf O O Hf Hf Hf O O Hf O Hf O O O O O O Hf Hf O O O Hf O Hf O O O O O O O O O O O O Hf O O O Hf Hf O O Nb O O Nb O O Nb O O Nb O O O O Nb Sc O Sc O O O O Nb O", "tags": "11100011000100101010111111001111011110100100110001010000101110011011010122222211221222221121222212211121121121211122221212121121112111112112112111111111111111111111111111", "positions_angstrom": [[7.097, 2.867, 10.268], [3.294, 5.613, 9.759], [0.177, 5.483, 11.798], [10.055, 2.446, 8.835], [4.059, 4.326, 5.885], [10.076, 6.903, 7.677], [2.468, 6.744, 10.561], [9.889, 0.077, 13.92], [9.13, 8.247, 5.798], [6.52, 6.773, 7.64], [8.006, 0.011, 5.73], [4.262, 8.942, 9.985], [5.602, 4.932, 5.819], [1.937, 6.441, 5.577], [1.307, 7.375, 9.607], [5.473, 0.71, 6.468], [6.3, 5.626, 11.719], [7.048, 4.171, 7.872], [4.843, 5.763, 12.45], [9.766, 10.467, 7.583], [9.415, 0.324, 10.031], [5.661, 8.206, 9.828], [3.604, 9.155, 8.491], [3.047, 0.156, 8.949], [4.757, 3.432, 9.27], [9.609, 6.624, 11.467], [3.003, 5.303, 5.039], [2.064, 6.485, 7.202], [10.02, 9.312, 12.898], [7.088, 4.398, 12.406], [2.045, 3.358, 9.283], [7.993, 8.54, 15.491], [3.913, 1.186, 6.312], [8.364, 7.614, 11.234], [6.314, 3.916, 9.327], [6.514, 2.746, 15.077], [1.689, 6.098, 11.821], [9.46, 9.825, 6.093], [6.255, 5.352, 10.122], [7.665, 1.368, 7.925], [1.809, 9.397, 5.834], [8.114, 7.796, 9.638], [6.841, 5.403, 6.816], [6.835, 9.361, 7.844], [8.697, 8.978, 12.044], [0.592, 3.053, 9.943], [6.793, 7.977, 8.699], [0.389, 10.054, 5.309], [3.007, 0.001, 5.602], [6.789, 4.033, 15.969], [3.948, 2.685, 5.593], [3.375, 4.217, 8.933], [1.074, 7.456, 8.038], [0.328, 6.162, 5.272], [9.141, 1.09, 8.599], [9.542, 6.713, 6.15], [9.265, 6.14, 15.222], [3.537, 4.511, 7.366], [4.06, 0.063, 10.291], [5.521, 2.286, 12.424], [0.032, 4.406, 10.603], [3.166, 1.264, 7.757], [1.465, 8.93, 7.397], [0.721, 1.926, 11.123], [3.409, 7.988, 10.985], [2.218, 7.992, 5.072], [0.654, 9.832, 11.84], [6.955, 2.808, 11.917], [8.254, 5.712, 6.037], [1.533, 0.15, 9.479], [6.946, 0.243, 6.974], [0.435, 0.396, 10.634], [10.021, 9.408, 23.115], [3.017, 2.911, 21.546], [8.266, 5.315, 23.541], [8.27, 1.501, 22.026], [10.015, 2.913, 21.543], [4.768, 1.501, 22.029], [4.807, 5.718, 18.289], [8.271, 1.784, 19.909], [3.017, 8.159, 21.529], [1.269, 10.553, 23.547], [2.879, 9.585, 17.558], [8.272, 10.557, 23.547], [10.019, 5.631, 21.727], [6.52, 9.41, 23.119], [6.518, 10.886, 21.737], [1.27, 6.746, 22.009], [10.192, 2.436, 14.715], [8.163, 4.286, 19.576], [4.766, 10.556, 23.552], [10.079, 9.846, 17.788], [10.024, 8.159, 21.527], [3.019, 4.164, 23.127], [6.518, 4.167, 23.122], [8.267, 2.871, 23.498], [3.086, 3.153, 19.445], [10.017, 4.165, 23.125], [10.02, 10.885, 21.731], [1.114, 7.491, 16.473], [4.783, 0.548, 18.116], [8.242, 5.732, 18.19], [4.77, 2.869, 23.503], [4.866, 4.308, 19.707], [6.51, 8.379, 19.378], [1.269, 1.5, 22.025], [10.06, 3.282, 19.46], [1.231, 7.016, 19.559], [1.269, 8.11, 23.485], [10.001, 8.43, 19.33], [1.269, 5.309, 23.543], [1.484, 5.647, 17.881], [3.064, 1.661, 18.117], [4.704, 9.509, 19.509], [6.519, 5.632, 21.721], [8.272, 8.117, 23.48], [6.514, 2.912, 21.542], [3.021, 5.629, 21.729], [2.973, 8.391, 19.375], [8.27, 6.75, 22.007], [2.058, 9.54, 14.853], [4.77, 5.313, 23.543], [8.299, 6.972, 19.869], [3.018, 9.408, 23.117], [1.241, 1.824, 19.908], [8.333, 0.547, 18.136], [1.264, 2.866, 23.5], [4.727, 6.997, 19.884], [6.475, 9.646, 17.731], [6.49, 6.88, 17.981], [6.521, 8.162, 21.528], [3.898, 3.731, 14.478], [10.078, 4.897, 18.102], [6.486, 0.145, 14.045], [6.356, 4.301, 17.57], [9.994, 1.895, 18.018], [4.772, 8.116, 23.48], [4.964, 0.633, 16.075], [6.529, 3.035, 19.485], [3.019, 10.884, 21.733], [1.084, 4.674, 15.985], [4.804, 1.765, 19.917], [4.769, 6.748, 22.008], [1.207, 0.609, 18.236], [3.196, 4.525, 17.801], [9.365, 7.375, 17.658], [4.417, 5.405, 14.268], [-0.042, 4.799, 13.246], [2.716, 1.462, 13.758], [9.693, 7.795, 15.681], [8.401, 4.134, 16.156], [8.2, 2.048, 12.541], [10.127, 4.301, 15.035], [3.186, 6.588, 14.975], [6.513, 1.673, 18.059], [2.878, 8.331, 15.966], [3.275, 7.06, 17.773], [10.434, 8.122, 13.897], [4.813, 8.535, 15.638], [7.948, 0.531, 16.163], [1.216, 0.905, 14.541], [8.251, 1.398, 14.362], [1.305, 9.566, 19.637], [4.826, 1.804, 14.17], [1.402, 4.296, 19.529], [7.067, 7.011, 11.983], [1.422, 1.157, 16.269], [8.241, 9.523, 19.567], [6.357, 9.743, 15.641], [6.003, 5.355, 15.329]]}, "run_times": ["melt and quench of 2 cells with the learned potential PET-MAD, 64 runs (170 atoms): 2,147 to 6,907 s each on 4 vCPUs (AMD EPYC, Intel Xeon).", "r²SCAN relaxation, 126 runs (170 atoms): 148 to 974 s each on 16 vCPUs (AMD EPYC, Intel Xeon).", "HSE06 single point, 4 runs (170 atoms): 543 to 800 s each on 16 vCPUs (AMD EPYC, Intel Xeon)."]}